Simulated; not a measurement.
{"formula": "MgAgSb", "space_group": "I-4c2", "property": "point defect", "of": {"defect": "interstitial Sb"}, "method": {"name": "r²SCAN supercell at one k-point, searched from several starting structures in PBEsol, corrected for its size, and set against HSE06's band edges", "program": "VASP 6.6.1, with our DFT code for the band edges and the permittivity, and pydefect 0.10.1 for the correction"}, "notes": ["Charges from −1 to −3 were calculated, in a supercell of 96 atoms whose images lie 13.0 Å apart. There, at one mean-value k-point, away from Γ, VASP relaxed eight defect structures with PBEsol, and then, with r²SCAN, the best at each charge that the defect held. A relaxation stops, often at its first step in the second functional, once it is predicted to gain under 4 meV more in the first or 8 meV in the second, and that gain is counted. One that runs out of steps may have up to 50 meV left. The size correction (after Kumagai and Oba) uses a static permittivity of 31 to 32 by axis.", "Only its likeliest places were calculated, so a lower one may have been missed. Only the nearest neighbours are listed, so longer bonds may be left out."], "caution": "Some of these results are doubtful; see the notes after them.", "structure": {"cell": {"a": 9.221, "c": 12.653}, "sites": [["Mg", "16i", 0.0276, 0.2809, 0.1133], ["Ag", "4a", 0, 0, 0.25], ["Ag", "4b", 0, 0, 0], ["Ag", "8e", 0.2801, 0.2801, 0.25], ["Sb", "16i", 0.0267, 0.2661, 0.3832]], "relaxed_in": "r²SCAN", "starting_structure": "a measured one from the Crystallography Open Database"}, "values": {"host_band_gap_eV": 0.3, "stable_charges": [0, -1], "further_charges_may_be_stable": true, "transition_levels": [{"charges": "0/-1", "above_valence_band_eV": 0.0, "below_conduction_band_eV": 0.29, "kind": "shallow acceptor"}], "formation_energy_with_fermi_level_at_valence_band_top_eV": {"0": 2.98, "-1": 2.98}, "formation_energy_with_fermi_level_in_mid_gap_eV": 2.83, "growth_for_these_energies": {"favours_the_defect": "most", "chemical_potentials_from_elements_at_0_K_eV": {"Sb": 0.0}, "in_equilibrium_with": ["the phases into which the crystal would decompose, in its place", "elemental Sb"]}}, "ground_state": {"method": "r²SCAN", "program": "our DFT code", "energy_above_hull_meV_per_atom": 23, "magnetic_order": "none"}, "notes_on_the_results": {"notes": ["Aligned by the mean electrostatic potential, HSE06's valence-band top lies 0.17 eV below r²SCAN's, and its conduction-band bottom 0.10 eV below r²SCAN's, whose gap is 0.22 eV with the supercell's settings. These values leave out spin–orbit coupling, which hardly changes the ground state's gap. Unless it is said below, a deep level stays put while those edges move, so its depth changes by that edge's shift.", "The level (0/−1) is shallow: no supercell had that charge, and a hydrogen-like model with a calculated band mass of 0.26 free-electron masses binds it by under 0.01 eV.", "At a charge of −1, it has 1 Sb at 2.72 Å, 3 Mg at 2.75 to 2.85 Å and 2 Ag at 2.94 to 3.02 Å, and one Sb atom has moved 1.3 Å away from it.", "These energies put the crystal 23 meV per atom above its competing phases of other formulas, which is within the functional's error, so it is taken as level with them, which narrows the chemical potentials' range or fixes them.", "No run was made at a charge of 0, so a deeper state there isn't ruled out. No run was made at a positive charge, since the search stops where PBEsol shows no level of the defect's own for more holes, so such a state isn't ruled out.", "Another form of this crystal is 3 meV per atom lower, so this one may be unstable to a distortion that this supercell can't hold.", "The remaining notes are on the crystal's structure and ground state.", "In r²SCAN, a gap as narrow as this crystal's is often half the real one, or less."], "on_the_method": {"known_error": "This sort of defect wasn't checked systematically, but donors' levels deeper than 0.1 eV were 0.4 eV from measured ones on average, and anion vacancies' 0.6 eV; formation energies were 0.5 eV off for Schottky and Frenkel pairs, nearly all in halides, and a like calculation of neutral oxygen vacancies was 0.8 eV off."}}, "run_times": {"this_property": ["Our DFT code, r²SCAN single point (24 atoms, 16 k-points): 24 s on 4 vCPUs (Intel Xeon).", "Our DFT code, HSE06 single point with band energies, 3 runs (24 atoms, 3×3×3 k-mesh): from 3.2 min (bands at 4 k-points) to 5.4 min (bands at 10 k-points) on 32 vCPUs (Intel Xeon), summing to 14 min.", "Our DFT code, r²SCAN single point with band energies (24 atoms, 75 k-points, bands at 4 k-points): 71 s on 4 vCPUs (Intel Xeon).", "Our DFT code, r²SCAN DFPT Γ-point phonons, permittivity and Born charges with their ground state (24 atoms, 75 k-points, 8×8×8 k-mesh for the density and further k-points of its own for the field's response): 21 min on 16 vCPUs (Intel Xeon).", "pydefect, finite-size charge corrections, 9 runs: 1 to 2 s each on 4 vCPUs (AMD EPYC), summing to 16 s.", "Its runs, timed or not, include those on the perfect crystal, and any on an element, but not those behind its hull of competing phases."]}}